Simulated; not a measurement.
{"formula": "Ca4V2O9", "space_group": "P-3c1", "property": "dielectric response", "method": {"name": "r²SCAN perturbation theory, at 0 K", "program": "dft"}, "notes": ["The indices and the reflectance, at normal incidence, hold well below the gap and above the vibrations, and the polarisability is by Clausius and Mossotti's relation. A single permittivity is a mean over directions, and the single index and the reflectance follow from the mean electronic permittivity. The principal indices are listed lowest first, and the birefringence is their spread.", "Tensors have x along a and y in the plane of a and b, and a Born tensor is that of the atom at its site's listed position, with a row for each direction of the field. An element's sites are numbered in the structure's order.", "The listed frequencies are harmonic, at Γ and transverse, with each degenerate set given once. Stability away from Γ wasn't calculated.", "The remaining notes are on the crystal's structure and ground state.", "In our tests on thirteen oxides of pentavalent V, the gap in r²SCAN was from 13% narrower than the measured one to 30% wider, and more often wider."], "caution": "Some of these results are doubtful; see the notes after them.", "values": {"static_permittivity": null, "electronic_permittivity": 4.39, "ionic_permittivity": null, "refractive_index": 2.1, "principal_refractive_indices": [2.094, 2.096, 2.096], "birefringence": 0.002, "reflectance_below_the_gap": 0.125, "electronic_polarisability_Å3_per_formula_unit": 23.7, "static_permittivity_tensor": null, "electronic_permittivity_tensor": [[4.39, 0, 0], [0, 4.39, 0], [0, 0, 4.39]], "born_charges_e": [{"site": "Ca1", "mean": 2.98, "tensor": [[2.9, 0.11, 0], [-0.11, 2.9, 0], [0, 0, 3.13]]}, {"site": "Ca2", "mean": 2.41, "tensor": [[2.91, -0.04, 0], [0.04, 2.91, 0], [0, 0, 1.42]]}, {"site": "V", "mean": 4.94, "tensor": [[4.86, 0.08, 0], [-0.08, 4.86, 0], [0, 0, 5.11]]}, {"site": "O1", "mean": -2.26, "tensor": [[-3.01, 0, 0], [0, -1.46, 0.25], [0, 0.2, -2.29]]}, {"site": "O2", "mean": -2.32, "tensor": [[-1.67, 0.71, 0.47], [0.78, -3.21, -0.89], [0.66, -1.18, -2.07]]}], "infrared_active_frequencies_cm-1": [20, 115, 134, 186, 213, 220, 266, 290, 320, 338, 342, 351, 399, 414, 435, 455, 555, 562, 573, 589, 692], "permittivity_that_each_adds": null, "other_optical_frequencies_cm-1": [75, 88, 110, 141, 163, 175, 180, 181, 236, 238, 247, 247, 249, 268, 280, 287, 289, 327, 339, 343, 343, 365, 387, 435, 458, 465, 472, 483, 558, 569, 581, 634, 636, 644, 754, 761, 763], "highest_polar_longitudinal_frequency_cm-1": 775}, "structure": {"cell": {"a": 5.496, "c": 14.283}, "sites": [["Ca", "4d", "1/3", "2/3", 0.0305], ["Ca", "4d", "1/3", "2/3", 0.3034], ["V", "4c", 0, 0, 0.1477], ["O", "6f", 0.2563, 0, 0.25], ["O", "12g", 0.0434, 0.3079, 0.9093]], "relaxed_in": "r²SCAN", "starting_structure": "a guess, made by putting other elements into a known structure and scaling its cell"}, "ground_state": {"method": "r²SCAN", "program": "dft", "energy_above_hull_meV_per_atom": 125, "magnetic_order": "none"}, "notes_on_the_results": {"notes": ["The static permittivity is too unsure to count as a result. A polar vibration, at 20 cm⁻¹, is too near zero to tell whether the crystal would distort, since for such a vibration a real frequency under 22 cm⁻¹ can't be told from an imaginary one. As calculated, the static permittivity would be 24.9 in the plane of a and b and 26.7 along c, with a mean of 25.5. The polar vibrations' mean frequency, weighted by what each adds and taken over inverse squares, is only roughly 38 cm⁻¹.", "The lowest optical vibration's kinetic energy is 47% V, 31% Ca and 21% O, and the highest one's 91% O.", "The structure's symmetry forbids piezoelectricity."], "on_the_method": {"known_error": "In our tests against measurements, in r²SCAN, electronic permittivities under 5, in transition metals' compounds, were typically 10% off (4 crystals)."}}, "run_times": {"this_property": ["r²SCAN DFPT Γ-point phonons, permittivity and Born charges with their ground state (30 atoms, 50 k-points, further k-points of its own for the field's response): 1.9 min on 16 vCPUs (Intel Xeon)."]}}